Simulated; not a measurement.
{"property": "capture of carriers at a defect's level", "host": "α-quartz SiO₂", "formula": "SiO2", "space_group": "P3_221", "defect": "Zr on a site of Si next to an interstitial F", "symbol": "Zr_Si–F_i", "level": "(+1/0)", "method": "Every value is calculated by DFT, and not measured, in our plane-wave PAW DFT code. Each is under its method's name: the screened hybrid HSE06; DD-r²SCAN, which is r²SCAN with a share of 1/ε∞ = 0.417 of unscreened exact exchange; the middle-range hybrid HISS; or plain r²SCAN, whose gap is too narrow. The cell has 144 sites, on r²SCAN's lattice, with one mean-value k-point and smooth cutoffs centred on 510 eV (HSE06 and HISS) and 570 eV (DD-r²SCAN and r²SCAN). Each charge's start came from a search of many sites, shapes and spins in r²SCAN and HSE06, on an earlier build. HSE06 relaxed those starts. To find two states that a downhill path joins, one charge's structure is then given the other charge and relaxed. Each method relaxed both states at those spins, and followed each along the line through the minima, with closed shells kept unpolarised. Lower electronic states were searched for at both minima's structures, and not at the other points. The points take a looser SCF tolerance than the default, which moved a test's energy by under 0.2 meV. Where the carrier leaves its orbital on the defect, the difference of the two curves is extended as a straight line. Levels have Kumagai and Oba's correction (Phys. Rev. B 89, 195205), and count from that method's own band edges. The ions beyond the cell are added, as a second vibration that a point charge displaces, to the relaxation energies, Huang–Rhys factors, light, barriers and cross-sections. Cross-sections follow Alkauskas, Yan and Van de Walle (Phys. Rev. B 90, 075202), on each method's anharmonic curves. All take HSE06's electron–phonon coupling with the bands within 26 meV of the edge, uncorrected for the cell's charge, and a point charge's Sommerfeld factor at HSE06's harmonic mean mass. That analysis is by our own code. There is no spin–orbit coupling, dispersion term, vibrational entropy or narrowing of the gap by vibrations.", "lab_check": {"result": "This kind missed most of the marks that were set before it was compared with measurements. Only its levels passed. The figures are HSE06's, mostly for Si, Ge and GaN, and no gate oxide or silicon nitride was checked.", "levels": "Passed in HSE06 and DD-r²SCAN, and missed in the other two. 55 of 57 were found, and missed by 0.13 eV on average (10% of the gap), and by up to 0.67. DD-r²SCAN's missed by 0.13, HISS's by 0.18 and r²SCAN's by 0.28. Differences within a host missed by 0.14 eV, which is 90% of their mean size, though those over 0.2 eV had the right sign in 93% of pairs. The only three in oxides (Ga₂O₃ and ZnO) were all about 0.4 eV too shallow (34 to 71% of their depth). HSE06's gaps of GaN and AlN are 8% too narrow, and the other hybrids' 5 to 16% too wide. Oxides' gaps may be further off.", "relaxation_energies": "Missed. 20 were too large by 0.17 eV on average (53% of the measured mean), as an offset and not a factor, and the other hybrids' were larger still. In GaN about 0.07 eV of that comes from how the measured ones are defined. Changes within a host were good to 28%, and those over 0.1 eV had the right sign in 96% of pairs. Ten phonon energies were 37% too low, largely as they leave out the ions beyond the cell.", "light": "Missed. All 16 energies were too low, by 0.45 eV on average (17%; DD-r²SCAN's missed by 12% and HISS's by 11%) and by up to 1.3 in ZnO, though changes over 0.2 eV within a host all had the right sign. Ten widths in GaN were within 11% on average, but their order was unreliable.", "cross_sections": "Missed badly. 30 of 44 got a value. The 16 that release under three times their relaxation energy were off by a median factor of 10, and by up to 10⁵. The other 14 were off by a median factor of about 6,000, and by up to 10¹⁰ or more, nearly all too low, as were all 7 at attractive centres.", "barriers": "Missed. The cross-sections' own had a value for only 11, which missed by 0.02 eV on average, or as much as their size. Of the 16 classical barriers on the curves, 8 were under 0.1 eV, and the rest were 0.12 to 2.3 eV. So a high barrier or a small cross-section here doesn't show that the real capture is slow."}, "known_error": "A random sample, of 69 levels of 25 defects, was repeated in HSE06 in a cell about twice as large, at one k-point. In gaps over 2 eV the levels moved by 0.3% of the gap on average, the relaxation energies by 1.5% of their mean and the barriers by 5% of theirs. In narrower gaps those were 1.3%, 7% and 27%, the last mostly in a few cases. Cross-sections typically moved under twofold, but at worst by over 10⁵ (in Ge). By the later, fuller set of those repeats, about one in nine distances between the minima, and one in seven Huang–Rhys factors, moved by 10% or more. Searching 26 crossings in all coordinates changed their barriers by about 20% of their mean, and lowered 5 by over 0.1 eV. In a small cell, VASP's HSE06 repeated 172 sums of the two relaxation energies to 0.3% of their mean in the wider gaps, and to 0.5% in the narrower. In one more it ended in another electronic state, and was 55% higher. A barrier that rests on an extended curve is rough. Searching 61 defects again, with three times the random moves, found a lower state at 7 of their 183 stable charges (4%).", "definitions": "Q is the mass-weighted distance along the straight line from the higher charge's minimum (x = 0) to the lower's (x = 1). A charge's relaxation energy is its energy at the other's structure above its own minimum. Its phonon energy is from the cell's curvature along Q about that minimum, and its Huang–Rhys factor counts the phonons in its relaxation. A barrier on the curves is the least classical energy at which the two states meet, with the carrier at its band's edge. Tunnelling or a crossing off the line can make a real activation energy far lower, and a repulsive centre's field adds to it. Marcus's is (released − λ)²/4λ, for the mean relaxation energy λ, where the two are within twofold. A capture is inverted if it releases more than the final charge's relaxation energy. Light's energies are vertical ones, between the level and that band's edge. They're given where they lie in the gap and both charges keep the carrier on the defect, and don't show that it glows. A width is at half height, for a Gaussian. It takes one vibration along the line for all those in the cell, and so is narrower than they would give wherever soft and stiff ones both take part. A cross-section is for direct capture by many phonons alone, into one final structure, and is the coefficient over √(3kT/m), with the density-of-states mass. It leaves out capture through excited or hydrogen-like states, other vibrations, Auger capture and light, so a real one can be far larger. The carrier is taken to be in its band, though many oxides trap holes by themselves. A host's atom between the sites, with an empty site beside it, has sometimes just swung aside by about 1 Å, with its bonds whole. A small v is a vacancy.", "notes_with_values_in_HSE06_unless_they_name_another_method": ["Some of these results are doubtful; see the notes after them."], "band_gap_eV": {"HSE06": 7.82, "DD-r²SCAN": 10.58, "HISS": 8.97, "r²SCAN": 6.61}, "level_above_valence_band_eV": {"HSE06": 1.01, "DD-r²SCAN": 2.41, "HISS": 1.62, "r²SCAN": -0.07}, "distance_between_the_minima_u½Å": {"HSE06": 14.86, "DD-r²SCAN": 15.32, "HISS": 15.33, "r²SCAN": 15.03}, "longest_move_of_an_atom_Å": {"HSE06": 1.41, "DD-r²SCAN": 1.43, "HISS": 1.43, "r²SCAN": 1.42}, "part_of_each_relaxation_energy_from_ions_beyond_the_cell_eV": 0.33, "states": [{"charge": 1, "net_spin_μB": 0, "structure_in_HSE06": "One Zr lies between the sites, with 6 O at 1.88 to 2.86 Å. One F lies between the sites, with 1 O at 1.41 Å. A 4-fold site of Si is empty, 1.52 Å from the Zr and 1.94 Å from the F. Those two atoms are 3.43 Å apart.", "relaxation_is_a_rough_one_from_an_extended_curve_in": "HSE06", "relaxation_energy_eV": {"HSE06": 2.41, "DD-r²SCAN": 3.51, "HISS": 3.14, "r²SCAN": 1.05}, "phonon_energy_meV": {"HSE06": 32, "DD-r²SCAN": 33, "HISS": 33, "r²SCAN": 31}, "Huang_Rhys_factor": {"HSE06": 67.0, "DD-r²SCAN": 99.0, "HISS": 88.0, "r²SCAN": 26.0}}, {"charge": 0, "net_spin_μB": 1, "structure_in_HSE06": "One Zr lies on a 4-fold site of Si, with 4 O at 1.92 to 2.12 Å and 1 F at 2.03 Å. One F lies between the sites, with 2 O at 2.01 to 2.57 Å and 1 Zr at 2.03 Å. Those two atoms are 2.03 Å apart.", "relaxation_energy_eV": {"HSE06": 6.38, "DD-r²SCAN": 6.75, "HISS": 6.58, "r²SCAN": 6.08}, "phonon_energy_meV": {"HSE06": 35, "DD-r²SCAN": 37, "HISS": 36, "r²SCAN": 33}, "Huang_Rhys_factor": {"HSE06": 170.0, "DD-r²SCAN": 180.0, "HISS": 170.0, "r²SCAN": 180.0}}], "electron_capture": {"reaction": "Zr_Si–F_i(+1) + e⁻ → Zr_Si–F_i(0)", "centre": "attractive", "energy_released_eV": {"HSE06": 6.81, "DD-r²SCAN": 8.17, "HISS": 7.35, "r²SCAN": 6.68}, "barrier_rests_on_an_extended_curve_in": "HSE06, DD-r²SCAN, HISS and r²SCAN", "barrier_on_the_curves_eV": {"HSE06": 0.0, "DD-r²SCAN": 0.03, "HISS": 0.0, "r²SCAN": 0.05}, "Marcus's_barrier_eV": {"DD-r²SCAN": 0.45}, "emitted_light_eV": {"HSE06": 0.43, "DD-r²SCAN": 1.42, "HISS": 0.78, "r²SCAN": 0.6}, "no_cross_section": "No usable electron–phonon coupling was obtained."}, "hole_capture": {"reaction": "Zr_Si–F_i(0) + h⁺ → Zr_Si–F_i(+1)", "centre": "neutral", "energy_released_eV": {"HSE06": 1.01, "DD-r²SCAN": 2.41, "HISS": 1.62, "r²SCAN": -0.07}, "barrier_rests_on_an_extended_curve_in": "r²SCAN", "Marcus's_barrier_eV": {"DD-r²SCAN": 0.36}, "absorbed_light_that_frees_the_carrier_eV": {"HSE06": 7.39, "DD-r²SCAN": 9.16, "HISS": 8.2, "r²SCAN": 6.01}, "no_cross_section": "No usable electron–phonon coupling was obtained."}, "agreement_between_methods": {"the_level_lies": {"in the gap's lower half": "HSE06, DD-r²SCAN and HISS", "outside the gap": "r²SCAN"}, "the_lower_barrier_on_the_curves_is": {"the electron's": "HSE06, DD-r²SCAN, HISS and r²SCAN"}, "the_electron's_capture_is": {"inverted": "HSE06, DD-r²SCAN, HISS and r²SCAN"}, "the_hole's_capture_is": {"not inverted": "HSE06, DD-r²SCAN, HISS and r²SCAN"}, "range_of_λ_among_the_hybrids_as_percent_of_its_mean": 15}, "atoms_in_HSE06": {"orbital_that_takes_the_carrier": "By Löwdin's projections at x = 0.5 and one k-point, which can make like atoms differ, it has 53% on O1 (mostly p) and 39% on F1 (mostly p), and 0% on the half of the atoms that is furthest from the defect.", "bonds_and_near_distances_that_change_most_Å_from_+1_to_0": ["O6–Zr1 2.451 → 4.037", "Zr1–F1 3.428 → 2.027", "O7–Zr1 2.859 → 4.106", "O5–Zr1 2.283 → 3.471", "O1–Zr1 3.266 → 2.122", "O1–F1 1.411 → 2.006"], "columns": "atom | place at x = 0, in Å from the defect's middle | move to x = 1, in Å | moments at x = 0 and 1, in μB | Bader charges likewise", "nearest_atoms": ["Zr1 | 0.54 -1.33 -0.80 | -0.39 1.12 0.77 | 0.00 0.00 | 2.70 2.74", "F1 | -0.71 1.44 0.77 | -0.07 -0.01 -0.08 | 0.00 0.29 | -0.21 -0.58", "O1 | 0.33 0.92 1.56 | 0.39 -0.22 0.24 | 0.00 0.62 | -0.67 -1.03", "O2 | -0.78 -0.10 -1.46 | -0.06 0.29 -0.19 | 0.00 0.00 | -1.46 -1.50", "O3 | -0.28 -1.86 0.81 | -0.22 -0.01 -0.14 | 0.00 0.00 | -1.45 -1.49", "O4 | 2.00 -0.11 -0.49 | -0.03 -0.28 -0.17 | 0.00 0.00 | -1.46 -1.50", "O5 | -0.42 -2.70 -2.36 | -0.02 -0.02 -0.01 | 0.00 0.00 | -1.65 -1.68", "O6 | 1.42 -3.61 -1.02 | 0.14 -0.23 -0.09 | 0.00 0.00 | -1.66 -1.68", "O7 | 2.61 -1.03 -2.75 | 0.23 0.13 -0.32 | 0.00 0.00 | -1.68 -1.68", "O8 | 2.24 1.61 3.06 | 0.25 0.06 0.09 | 0.00 0.04 | -1.66 -1.64"]}, "curves_in_HSE06": {"columns": "x | Q in u½Å | the cell's energy in eV above its own minimum, of Zr_Si–F_i(+1) | of Zr_Si–F_i(0). Brackets mark a point that the curve leaves out, as one charge's electrons are changing their state there or before it, and a dash one that wasn't obtained.", "points": ["-0.27 | -4.08 | 2.624 | –", "-0.21 | -3.08 | 1.419 | –", "-0.14 | -2.08 | 0.617 | (6.529)", "-0.08 | -1.14 | 0.175 | (6.214)", "0.00 | 0.00 | 0.000 | (6.049)", "0.10 | 1.49 | 0.254 | 5.713", "0.20 | 2.97 | 0.891 | 5.273", "0.30 | 4.46 | 1.688 | 4.998", "0.40 | 5.94 | 2.393 | 4.689", "0.50 | 7.43 | 2.795 | 4.140", "0.60 | 8.92 | 2.813 | 3.278", "0.70 | 10.40 | 2.538 | 2.199", "0.80 | 11.89 | 2.171 | 1.124", "0.90 | 13.38 | 1.921 | 0.314", "1.00 | 14.86 | (1.956) | 0.000", "1.07 | 15.88 | (2.205) | 0.170", "1.13 | 16.76 | (2.593) | 0.615", "1.19 | 17.68 | (3.205) | 1.411", "1.25 | 18.64 | (4.128) | 2.573"]}, "host_crystal": {"primitive_cell_Å": ["4.9192 0.0000 0.0000", "-2.4596 4.2602 0.0000", "0.0000 0.0000 5.4160"], "supercell_matrix": [[-2, 1, 0], [-2, -3, 0], [2, 1, 2]], "nearest_image_Å": 13, "means_over_directions_in_r²SCAN": {"optical_permittivity": 2.4, "static_permittivity": 4.5, "mean_longitudinal_optical_phonon_meV": 124}, "masses_of_one_band_and_valley_in_HSE06": {"electron": {"density_of_states": 0.49, "harmonic_mean": 0.49}, "hole": {"density_of_states": 4.2, "harmonic_mean": 3.0}}}, "notes_on_the_results": {"notes_with_values_in_HSE06_unless_they_name_another_method": ["In Zr_Si–F_i(+1), Zr has left its site.", "The search for starts, in HSE06 or r²SCAN, met a state well under its own lowest Zr_Si–F_i(+1), at this charge or another, in which the host had rearranged further or another defect had formed. That state wasn't taken as a start.", "At the other charge's structure Zr_Si–F_i(+1) has a lower electronic state than the one whose values are given: by 1.37 eV in DD-r²SCAN (net spin 2 μB), 0.90 eV in HISS (net spin 2 μB) and 0.43 eV in r²SCAN (net spin 2 μB).", "This Zr_Si–F_i(0) lies 0.10 eV above the lowest that was found at that charge, and so is metastable. The level between the two charges' lowest states is at 0.90 eV from the valence band's edge.", "In HSE06, DD-r²SCAN, HISS and r²SCAN the carrier changes its orbital on the defect between the minima. The curves keep to one orbital, so barriers beyond that change are less sure.", "In HSE06, DD-r²SCAN, HISS and r²SCAN a curve has a hump between the minima, so the straight line is a poor path, and its barriers, phonon energies and cross-sections may be far off.", "In r²SCAN the level lies outside the gap, so one of the two charges would give up its carrier to a band.", "In r²SCAN the relaxation energy of Zr_Si–F_i(+1) is from a calculated point that the curves leave out, where the carrier has partly spread. The extended curve passes above it, at 1.39 eV, since the spreading lowers that point and the extension can overshoot, so the hole's barrier is rough.", "A level that involves a strongly relaxed state can depend on the cell. "]}, "run_times": ["HSE06 relaxation and search for lower electronic states in our DFT code, 4 runs (145 atoms): 18 to 42 s each on one H100.", "HSE06 in our DFT code: both charges' relaxations, the points of both curves, and the searches for lower electronic states (145 atoms): 240 s on one H100.", "HSE06 relaxation of the perfect supercell, and band edges in the primitive cell, in our DFT code (144 atoms): 15 s on one H200.", "HSE06 electron–phonon couplings with the band edges in our DFT code (145 atoms): 55 s on one H100.", "DD-r²SCAN in our DFT code: both charges' relaxations, the points of both curves, and the searches for lower electronic states (145 atoms): 499 s on one H100.", "DD-r²SCAN relaxation of the perfect supercell, and band edges in the primitive cell, in our DFT code (144 atoms): 16 s on one H200.", "HISS in our DFT code: both charges' relaxations, the points of both curves, and the searches for lower electronic states (145 atoms): 482 s on one H100.", "HISS relaxation of the perfect supercell, and band edges in the primitive cell, in our DFT code (144 atoms): 24 s on one H200.", "r²SCAN in our DFT code: both charges' relaxations, the points of both curves, and the searches for lower electronic states (145 atoms): 908 s on 32 vCPUs (Intel Xeon 6975P-C).", "r²SCAN relaxation of the perfect supercell, and band edges in the primitive cell, in our DFT code (144 atoms): 10 s on 32 vCPUs (AMD EPYC)."]}